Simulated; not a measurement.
{"formula": "CsRbMgI4", "space_group": "P2_1/m", "property": "electric field gradients and quadrupole couplings", "method": {"name": "r²SCAN+rVV10", "program": "dft", "known_error": "In our tests on 74 crystals, 83 quadrupole couplings of various elements lay typically 10% from the measured ones, and within 25% four times in five, though small ones can be far off."}, "notes": ["The gradients are for atoms at rest. Vzz is the tensor's principal value of largest size. A coupling is the size of eQVzz/h, for the isotope's tabulated quadrupole moment Q (Stone, IAEA, INDC(NDS)-0833, 2021). A site's number counts its element's sites in the structure's order.", "Spin–orbit coupling is left out, which can move the gradients at and beside I. In our tests it moved some heavy elements' by next to nothing, and Bi's in Bi₂Se₃ by over half.", "The remaining notes are on the crystal's structure and ground state.", "The gap of a halide in r²SCAN+rVV10 is typically 25 to 35% too narrow, by our tests.", "With spin–orbit coupling a gap in r²SCAN+rVV10 is usually too narrow, so it needn't be nearer the real one than the gap without."], "values": {"sites": {"Cs": {"Vzz_1e21_V_per_m2": -2.44, "asymmetry": 0.72, "isotope": "133Cs", "quadrupole_coupling_size_MHz": 0.203, "highest_NQR_line_MHz": 0.041}, "Rb": {"Vzz_1e21_V_per_m2": -2.26, "asymmetry": 0.46, "isotope": "87Rb", "quadrupole_coupling_size_MHz": 7.3, "highest_NQR_line_MHz": 3.77}, "Mg": {"Vzz_1e21_V_per_m2": -0.25, "asymmetry": 0.04, "isotope": "25Mg", "quadrupole_coupling_size_MHz": 1.2, "highest_NQR_line_MHz": 0.361}, "I1": {"Vzz_1e21_V_per_m2": 18.0, "asymmetry": 0.15, "Vzz_axis": "towards a neighbouring Mg", "isotope": "127I", "quadrupole_coupling_size_MHz": 299, "highest_NQR_line_MHz": 89.4}, "I2": {"Vzz_1e21_V_per_m2": 19.6, "asymmetry": 0.22, "Vzz_axis": "towards a neighbouring Mg", "isotope": "127I", "quadrupole_coupling_size_MHz": 326, "highest_NQR_line_MHz": 96.9}, "I3": {"Vzz_1e21_V_per_m2": 14.7, "asymmetry": 0.28, "Vzz_axis": "towards a neighbouring Mg", "isotope": "127I", "quadrupole_coupling_size_MHz": 245, "highest_NQR_line_MHz": 72.4}}}, "structure": {"cell": {"a": 7.637, "b": 8.218, "c": 10.835, "beta": 110.68}, "sites": [["Cs", "2e", 0.2045, 0.25, 0.4149], ["Rb", "2e", 0.3046, 0.25, 0.9635], ["Mg", "2e", 0.6961, 0.25, 0.7902], ["I", "2e", 0.8795, 0.25, 0.0561], ["I", "2e", 0.9161, 0.25, 0.6428], ["I", "4f", 0.5377, 0.0097, 0.2691]], "relaxed_in": "r²SCAN+rVV10", "starting_structure": "a calculated one from the Alexandria database"}, "ground_state": {"method": "r²SCAN+rVV10", "program": "dft", "energy_above_hull_meV_per_atom": 11, "magnetic_order": "none"}, "notes_on_the_results": {"notes": ["By Löwdin's projections, I1's p orbital along the axis of Vzz holds 1.80 electrons, and the two across it 1.93 each on average; I2's p orbital along the axis of Vzz holds 1.79 electrons, and the two across it 1.90 each on average; I3's p orbital along the axis of Vzz holds 1.82 electrons, and the two across it 1.89 each on average. These counts move charge from anions to cations, so they compare only between sites with like neighbours, and to about 0.03 electron. In our tests an imbalance of under 0.2 electron followed the gradient poorly."]}, "run_times": {"this_property": ["r²SCAN+rVV10 single point with electric field gradients (14 atoms, 72 k-points): 22 s on 16 vCPUs (Intel Xeon).", "r²SCAN+rVV10 single point (14 atoms, 72 k-points): 28 s on 16 vCPUs (Intel Xeon).", "Together these used 13 vCPU-minutes."]}}